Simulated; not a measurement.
{"series": "Co through openings in monolayer 1H-MoTe₂", "what_changes": "the opening", "about": "These values are gathered from the members' own records, and the series may have further members that aren't given here. A pair of members is compared in the methods that have both. The methods disagree on it if two put it in opposite orders, each by more than any stated margin, and it's otherwise too close to tell if one is within that margin. Signs are counted likewise. A percentage is null where the mean size is within the margin. Agreement between methods doesn't show that they're right.", "quantities": [{"quantity": "the barrier for one neutral atom to pass through, from where it lands on the upper face (0 where it falls into the opening; a low one can hide a deep trap, as it leaves out the energy to get away), in eV", "methods_and_checks": ["Plane-wave PAW DFT in our DFT code, on a neutral, free-standing sheet. r²SCAN+rVV10 (in TaS₂ and NbS₂, rev-vdW-DF2) relaxed the minima and paths, which the learned potential PET-MAD-S 1.6 proposed, and the other functionals are single points at its structures. The barriers are unchecked, as we found no measured one for a metal's passage through a known opening. Against related measurements, mostly on supported sheets or bulk crystals, r²SCAN+rVV10 missed two of our marks. Taking a top under the free atom's energy plus 0.3 eV as passable, it gave 4 of 5 reported outcomes (3 of them inferred with DFT's help), but not the only one that was blocked, Au at bilayer silica. For K on graphene it gave a binding 46% (0.46 eV) stronger, and a height just over 7% lower, than those on graphite, against marks of 25% and 7%. It met our marks on 6 bond lengths in graphene's holes (1.2% off on average; 4 are EXAFS fits of N-doped carbon powders) and on adatoms' sites and magnetism (5 of 6 right, but not Co's site). The search can miss a lower path or minimum. A second one, with other random starts and twice the effort, moved 5 of 58 random cases' barriers by over 0.1 eV: one down by 0.4 eV (53%), and four up by 8 to 14%. Another learned potential led DFT to a barrier over 0.1 eV lower in 2 of 27 (by 4 to 5%), and to such a deeper minimum in 1 of 28 (by 7% of its binding). Cells about twice as large moved 10 barriers by 0.05 eV on average (1.5% of their mean, but 45% of the smallest), and their binding energies by up to 7%, though the cases that depend most on the k-mesh weren't among them. In 4 cases VASP, on the same structures, differed by up to 0.02 eV in the barrier (at most 8%) and up to 0.13 eV in the binding energy (29% of that one)."], "members": [{"member": "O in place of one Te of the upper face", "r²SCAN+rVV10": 0.95, "HSE06+rVV10": 1.15, "rev-vdW-DF2": 0.86, "RPBE": 0.72}, {"member": "no defect", "note": "A trap lies on the path, out of which the atom has to climb about 1.5 eV in r²SCAN+rVV10, more than the barrier from above.", "r²SCAN+rVV10": 0.91, "HSE06+rVV10": 1.29, "rev-vdW-DF2": 0.71, "RPBE": 0.79}, {"member": "one Mo vacancy", "note": "From above the atom relaxes as far as it does from below, so no barrier was found on the way in. What holds it back is the depth of its minimum. Another drop stopped further out, at a height of 3.0 Å and 4.2 eV higher in r²SCAN+rVV10, and the hop in from there wasn't climbed. In r²SCAN+rVV10 the opening holds the atom 4.7 eV more tightly than the perfect sheet does, so getting away costs more than passing.", "r²SCAN+rVV10": 0.0}, {"member": "one Te vacancy in the upper face", "note": "A negative barrier means that those single points put the top's structure under the landing's, so that they show no barrier at that structure. In r²SCAN+rVV10 the cell's moment is 1 μB at the upper landing and 3 at the top, so the barrier assumes that the spin changes freely on the way.", "r²SCAN+rVV10": 2.49, "HSE06+rVV10": 2.08, "rev-vdW-DF2": 2.88, "RPBE": 2.69}, {"member": "two Te vacancies, one in each face and as close as they can be", "note": "In r²SCAN+rVV10 the cell's moment is 3 μB at the upper landing and 1 at the top, so the barrier assumes that the spin changes freely on the way. In r²SCAN+rVV10 the opening holds the atom 1.5 eV more tightly than the perfect sheet does, so getting away costs more than passing.", "r²SCAN+rVV10": 0.47, "HSE06+rVV10": 0.89, "rev-vdW-DF2": 0.1, "RPBE": 0.24}], "agreement": {"margin": 0.1, "all methods": {"on_each_member's_sign": {"agree": 3, "disagree": 0, "too_close_to_tell": 1}, "on_each_pair's_order": {"agree": 5, "disagree": 1}}, "HSE06+rVV10 against r²SCAN+rVV10": {"on_each_member's_sign": {"agree": 4, "disagree": 0}, "on_each_pair's_order": {"agree": 5, "disagree": 0, "too_close_to_tell": 1}, "mean_difference": 0.147, "mean_absolute_difference_as_percent_of_the_mean_size": 29.3, "mean_absolute_difference_in_changes_between_members_as_percent_of_their_mean_size": 43.8}, "rev-vdW-DF2 against r²SCAN+rVV10": {"on_each_member's_sign": {"agree": 3, "disagree": 0, "too_close_to_tell": 1}, "on_each_pair's_order": {"agree": 5, "disagree": 0, "too_close_to_tell": 1}, "mean_difference": -0.0675, "mean_absolute_difference_as_percent_of_the_mean_size": 21.8, "mean_absolute_difference_in_changes_between_members_as_percent_of_their_mean_size": 39.2}, "RPBE against r²SCAN+rVV10": {"on_each_member's_sign": {"agree": 4, "disagree": 0}, "on_each_pair's_order": {"agree": 5, "disagree": 0, "too_close_to_tell": 1}, "mean_difference": -0.095, "mean_absolute_difference_as_percent_of_the_mean_size": 16.2, "mean_absolute_difference_in_changes_between_members_as_percent_of_their_mean_size": 23.0}}}, {"quantity": "the atom's binding energy in the deepest minimum that was found at the opening with the sheet's atoms in their places, from the free atom (positive where it binds), in eV", "methods_and_checks": ["Plane-wave PAW DFT in our DFT code, on a neutral, free-standing sheet. r²SCAN+rVV10 (in TaS₂ and NbS₂, rev-vdW-DF2) relaxed the minima and paths, which the learned potential PET-MAD-S 1.6 proposed, and the other functionals are single points at its structures. The barriers are unchecked, as we found no measured one for a metal's passage through a known opening. Against related measurements, mostly on supported sheets or bulk crystals, r²SCAN+rVV10 missed two of our marks. Taking a top under the free atom's energy plus 0.3 eV as passable, it gave 4 of 5 reported outcomes (3 of them inferred with DFT's help), but not the only one that was blocked, Au at bilayer silica. For K on graphene it gave a binding 46% (0.46 eV) stronger, and a height just over 7% lower, than those on graphite, against marks of 25% and 7%. It met our marks on 6 bond lengths in graphene's holes (1.2% off on average; 4 are EXAFS fits of N-doped carbon powders) and on adatoms' sites and magnetism (5 of 6 right, but not Co's site). The search can miss a lower path or minimum. A second one, with other random starts and twice the effort, moved 5 of 58 random cases' barriers by over 0.1 eV: one down by 0.4 eV (53%), and four up by 8 to 14%. Another learned potential led DFT to a barrier over 0.1 eV lower in 2 of 27 (by 4 to 5%), and to such a deeper minimum in 1 of 28 (by 7% of its binding). Cells about twice as large moved 10 barriers by 0.05 eV on average (1.5% of their mean, but 45% of the smallest), and their binding energies by up to 7%, though the cases that depend most on the k-mesh weren't among them. In 4 cases VASP, on the same structures, differed by up to 0.02 eV in the barrier (at most 8%) and up to 0.13 eV in the binding energy (29% of that one)."], "members": [{"member": "O in place of one Te of the upper face", "r²SCAN+rVV10": 2.89, "HSE06+rVV10": 2.0, "rev-vdW-DF2": 3.28, "RPBE": 2.32}, {"member": "no defect", "r²SCAN+rVV10": 3.44, "HSE06+rVV10": 2.48, "rev-vdW-DF2": 3.89, "RPBE": 2.92}, {"member": "one Mo vacancy", "r²SCAN+rVV10": 6.68, "HSE06+rVV10": 5.69, "rev-vdW-DF2": 7.15, "RPBE": 6.23}, {"member": "one Te vacancy in the upper face", "r²SCAN+rVV10": 4.24, "HSE06+rVV10": 3.55, "rev-vdW-DF2": 4.49, "RPBE": 3.64}, {"member": "two Te vacancies, one in each face and as close as they can be", "r²SCAN+rVV10": 3.57, "HSE06+rVV10": 3.2, "rev-vdW-DF2": 3.57, "RPBE": 2.83}], "agreement": {"margin": 0.1, "all methods": {"on_each_member's_sign": {"agree": 5, "disagree": 0}, "on_each_pair's_order": {"agree": 9, "disagree": 1}}, "HSE06+rVV10 against r²SCAN+rVV10": {"on_each_member's_sign": {"agree": 5, "disagree": 0}, "on_each_pair's_order": {"agree": 10, "disagree": 0}, "mean_difference": -0.78, "mean_absolute_difference_as_percent_of_the_mean_size": 18.7, "mean_absolute_difference_in_changes_between_members_as_percent_of_their_mean_size": 18.0}, "rev-vdW-DF2 against r²SCAN+rVV10": {"on_each_member's_sign": {"agree": 5, "disagree": 0}, "on_each_pair's_order": {"agree": 9, "disagree": 1}, "mean_difference": 0.312, "mean_absolute_difference_as_percent_of_the_mean_size": 7.5, "mean_absolute_difference_in_changes_between_members_as_percent_of_their_mean_size": 13.6}, "RPBE against r²SCAN+rVV10": {"on_each_member's_sign": {"agree": 5, "disagree": 0}, "on_each_pair's_order": {"agree": 9, "disagree": 0, "too_close_to_tell": 1}, "mean_difference": -0.576, "mean_absolute_difference_as_percent_of_the_mean_size": 13.8, "mean_absolute_difference_in_changes_between_members_as_percent_of_their_mean_size": 7.9}}}]}